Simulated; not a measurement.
{"formula": "K2IrTa3O12", "space_group": "R-3m", "property": "plasma frequency and Fermi velocity", "method": {"name": "r²SCAN", "program": "The DFT code and BoltzTraP2 26.3.1", "known_error": "In our tests on 28 metals, its plasma frequencies missed the measured ones by 13% in the median and were mostly too high, most of all in the magnets Fe and FeSn, at 1.7 and 2.6 times the measured."}, "notes": ["BoltzTraP2 interpolated the bands from 231 irreducible k-points. The sums over the Fermi surface are at 300 K, without spin–orbit coupling. The plasma frequency is Drude's, unscreened. All electrons are taken to have one mean free path λ, which isn't calculated. Correlations that make electrons heavier are left out.", "These are the figures of the magnetic order that is given, and can change much with that order.", "The remaining notes are on the crystal's structure and ground state.", "Without a U, r²SCAN can turn an insulating oxide or halide with moments into a metal.", "The magnetic orders were compared without spin–orbit coupling, which is strong on Ir, and can change which is lowest.", "r²SCAN can give a metal moments that are too large, or that the real one lacks, and can choose the wrong order."], "caution": "The crystal's structure or ground state is in some doubt; see the notes after the results.", "values": {"plasma_frequency_eV": 0.83, "rms_fermi_velocity_1e5_m_per_s": 1.22, "resistivity_times_mean_free_path_1e-16_ohm_m2": 90.2, "lowest_plasma_frequency_eV": 0.64, "highest_plasma_frequency_eV": 1.11, "resistivity_times_mean_free_path_along_best_axis_1e-16_ohm_m2": 51.2, "resistivity_times_mean_free_path_along_worst_axis_1e-16_ohm_m2": 146, "spin_polarisation_of_current_percent": 100}, "structure": {"cell": {"a": 7.358, "c": 17.854}, "sites": [["K", "6c", 0, 0, 0.3922], ["Ir", "3a", 0, 0, 0], ["Ta", "9d", 0.5, 0, 0.5], ["O", "18h", 0.1213, 0.8787, 0.94], ["O", "18h", 0.1266, 0.8734, 0.1887]], "relaxed_in": "r²SCAN", "starting_structure": "a calculated one from the Alexandria database"}, "ground_state": {"method": "r²SCAN", "program": "dft", "energy_above_hull_meV_per_atom": 85, "magnetic_order": "ferromagnetic", "kind_of_order_is_decided_in_this_method": false}, "notes_on_the_results": {"notes": ["The plasma frequency is 0.64 eV in the ab plane and 1.11 along c, with a root mean square of 0.83.", "The resistivity times λ is 146 × 10⁻¹⁶ Ω m² in the ab plane and 51.2 along c, with a harmonic mean of 90.2.", "The mean plasma frequency is 0.83 eV for the majority spin and 0.00 eV for the minority spin, which add in squares. In these sums the two spins have 0.27 and 0.00 states per eV and atom. With one relaxation time, the current's spin polarisation is 100%, in favour of the majority spin.", "The remaining notes are on the crystal's structure and ground state.", "The magnetic order is undecided, since the lowest states are too close to rank with confidence.", "The Ir ions lie on a symmetry axis and, by a rough count from the net moment, may have their d level partly filled. Uniform strains that split it led to no clearly lower state, but no run started from a Jahn–Teller distortion that alternates from ion to ion. So r²SCAN could have missed a gap that needs such a distortion, or an order of the orbitals or charges.", "The ground state's Fermi level lies about 0.2 eV below a gap of about 0.4 eV, with 1 hole between them for every 18 atoms.", "Spin–orbit coupling takes the ground state's density of states at the Fermi level from 0.29 to 0.15 per eV per atom."]}, "run_times": {"this_property": ["r²SCAN single point with band energies, 5 runs (18 atoms, 8×8×8 k-mesh, spin-polarised): from 36 s (bands at 85 k-points) to 73 s (bands at 320 k-points) on 16 vCPUs (Intel Xeon), summing to 4.4 min.", "BoltzTraP2, band interpolation and Boltzmann transport, 3 runs (18 atoms, 3 bands): from 2 s (44 irreducible k-points) to 3 s (231 irreducible k-points) on 4 vCPUs, summing to 7 s.", "Together these used 71 vCPU-minutes."]}}